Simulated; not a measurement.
{"formula": "Mg3Pt2Zn", "space_group": "Cmmm", "property": "plasma frequency and Fermi velocity", "method": {"name": "r²SCAN", "program": "The DFT code and BoltzTraP2 26.3.1", "known_error": "In our tests on 28 metals, its plasma frequencies missed the measured ones by 13% in the median and were mostly too high, most of all in the magnets Fe and FeSn, at 1.7 and 2.6 times the measured."}, "notes": ["BoltzTraP2 interpolated the bands from 360 irreducible k-points. The sums over the Fermi surface are at 300 K, without spin–orbit coupling. The plasma frequency is Drude's, unscreened. All electrons are taken to have one mean free path λ, which isn't calculated. Correlations that make electrons heavier are left out."], "values": {"plasma_frequency_eV": 6.83, "rms_fermi_velocity_1e5_m_per_s": 9.78, "resistivity_times_mean_free_path_1e-16_ohm_m2": 10.7, "lowest_plasma_frequency_eV": 6.58, "highest_plasma_frequency_eV": 7.0, "resistivity_times_mean_free_path_along_best_axis_1e-16_ohm_m2": 10.2, "resistivity_times_mean_free_path_along_worst_axis_1e-16_ohm_m2": 11.3}, "structure": {"cell": {"a": 4.304, "b": 12.999, "c": 3.424}, "sites": [["Mg", "2a", 0, 0, 0], ["Mg", "4i", 0, 0.3266, 0], ["Pt", "4j", 0, 0.1603, 0.5], ["Zn", "2c", 0.5, 0, 0.5]], "relaxed_in": "r²SCAN", "starting_structure": "a calculated one from the Alexandria database"}, "ground_state": {"method": "r²SCAN", "program": "dft", "energy_above_hull_meV_per_atom": 70, "magnetic_order": "none"}, "notes_on_the_results": {"notes": ["The plasma frequency is 7.00 eV along a, 6.88 along b and 6.58 along c, with a root mean square of 6.83. On their own k-mesh, these sums have 0.30 states per eV and atom at the Fermi level.", "The resistivity times λ is 10.2 × 10⁻¹⁶ Ω m² along a, 10.6 along b and 11.3 along c, with a harmonic mean of 10.7.", "The remaining notes are on the crystal's structure and ground state.", "Another structure of this formula, one from Alexandria in space group Pnma, lies 38 meV per atom below the crystal."]}, "run_times": {"this_property": ["r²SCAN single point with band energies, 2 runs (6 atoms, 432 k-points): 13 s (bands at 136 k-points) and 16 s (bands at 320 k-points) on 4 vCPUs (Intel Xeon).", "r²SCAN single point with band energies (6 atoms, 432 k-points, bands at 360 k-points): 20 s on 16 vCPUs (Intel Xeon).", "BoltzTraP2, band interpolation and Boltzmann transport, 2 runs (6 atoms, 5 bands): 11 s (136 irreducible k-points) and 11 s (360 irreducible k-points) on 4 vCPUs (AMD EPYC).", "Together these used 8.7 vCPU-minutes."]}}